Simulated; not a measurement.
{"formula": "Y3Au3Al8", "space_group": "C2/m", "property": "Mössbauer parameters", "of": {"nucleus": "197Au"}, "method": {"name": "r²SCAN", "program": "dft", "known_error": "Those of linear gold(I) were 11 to 38% too small, and those of square-planar gold(III) up to 1.9 mm/s off, most of all where the measured one is near zero."}, "notes": ["Spin–orbit coupling is left out, which can move the gradients at and beside Au. In our tests it moved some heavy elements' by next to nothing, and Bi's in Bi₂Se₃ by over half.", "Where the asymmetry is near 1, the signs and Vzz's axis say little.", "The line was fitted to shifts from −1.47 to +2.45 mm/s, so one outside that range may be further off."], "values": {"sites": {"Au1": {"isomer_shift_mm_per_s": null, "quadrupole_splitting_mm_per_s": -1.09, "Vzz_1e21_V_per_m2": -9.66, "asymmetry": 0.64, "Vzz_axis": "at 74° to its shortest bond (to Al)"}, "Au2": {"isomer_shift_mm_per_s": null, "quadrupole_splitting_mm_per_s": 0.86, "Vzz_1e21_V_per_m2": 7.24, "asymmetry": 0.86, "Vzz_axis": "at 48° to its shortest bond (to Al)"}}}, "structure": {"cell": {"a": 15.878, "b": 4.347, "c": 9.658, "beta": 127.07}, "sites": [["Y", "2a", 0, 0, 0], ["Y", "4i", 0.2984, 0, 0.299], ["Au", "2c", 0, 0, 0.5], ["Au", "4i", 0.3478, 0, 0.71], ["Al", "4i", 0.1388, 0, 0.8575], ["Al", "4i", 0.1466, 0, 0.4273], ["Al", "4i", 0.3418, 0, 0.9681], ["Al", "4i", 0.4989, 0, 0.3088]], "relaxed_in": "r²SCAN", "starting_structure": "a calculated one from the Alexandria database"}, "ground_state": {"method": "r²SCAN", "program": "dft", "energy_above_hull_meV_per_atom": 50, "magnetic_order": "none"}, "notes_on_the_results": {"notes": ["The parameters are for atoms at rest. Velocities are for the γ ray of 77.3 keV. The splitting has the sign of eQVzz, for the ground level's tabulated quadrupole moment Q of +547 mb (Stone, IAEA, INDC(NDS)-0833, 2021). A site's number counts its element's sites in the structure's order.", "At Au1 the isomer shift comes out as +3.17 mm/s.", "At Au2 the isomer shift comes out as +4.93 mm/s.", "By Löwdin's projections in the DFT code, Au1's d orbitals hold 9.54 electrons, and dxy + dx²−y² − (dxz + dyz)/2 − dz² is −0.01, with z along the axis of Vzz; Au2's d orbitals hold 9.52 electrons, and dxy + dx²−y² − (dxz + dyz)/2 − dz² is −0.04, with z along the axis of Vzz. These counts move charge from anions to cations, so they compare only between sites with like neighbours, and to about 0.03 electron. A positive imbalance makes Vzz more positive, but uneven p orbitals, which aren't counted, often outweigh it.", "The isomer shift is against a source in Pt, from the density at the nucleus by a straight line that is fitted to the measured shifts of 12 sites. It misses those by nearly a fifth of their range, so the shift isn't given as a value."]}, "run_times": {"this_property": ["r²SCAN single point with electric field gradients (14 atoms, 675 k-points): 2.0 min on 4 vCPUs (Intel Xeon).", "r²SCAN single point with electric field gradients on a coarser k-mesh as a check (14 atoms, 375 k-points): 73 s on 4 vCPUs (Intel Xeon).", "r²SCAN single point (14 atoms, 375 k-points): 16 s on 16 vCPUs (AMD EPYC).", "Together these used 17 vCPU-minutes."]}}